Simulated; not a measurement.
{"formula": "BeMnSi2O6", "space_group": "C2/c", "property": "refractive index and optical absorption", "method": {"name": "r²SCAN+U by independent particles, moved to HSE06's gap, without excitons, local fields, phonons or spin–orbit coupling", "program": "dft", "known_error": "We have no test on magnets, and in our tests on 54 other crystals with direct gaps over 1.2 eV, it missed the refractive index measured below the gap by 3% on average."}, "notes": ["In a magnet one shift for all transitions is crude, and those within an ion's own shell, which colour many such crystals, are missing.", "The onsets share the error of HSE06's gap. We have no test on such salts of divalent manganese, and in our tests on ten ionic halides without moments, to which it gave 4 to 6 eV, HSE06 was 1.1 to 2.6 eV narrower than the measured band gap.", "The remaining notes are on the crystal's structure and ground state.", "In our tests on oxides of divalent Mn or Ni, the gap in r²SCAN with a U was mostly too narrow, by up to 1.8 eV.", "r²SCAN+U can choose the wrong magnetic order, or give one to a crystal that really has none."], "values": {"refractive_index_at_long_wavelengths": 1.65, "electronic_permittivity": 2.73, "refractive_index_at_589_nm": 1.67, "refractive_index_at_589_nm_by_polarisation": {"at 13° from a": 1.66, "along b": 1.66, "at 11° from c": 1.68}, "birefringence_at_long_wavelengths": 0.024, "birefringence_at_589_nm": 0.024, "abbe_number": 70, "onset_of_direct_absorption_at_1_per_μm_eV": 6.56, "onset_above_band_gap_eV": 1.48, "onset_of_direct_absorption_at_10_per_μm_eV": 7.63, "direct_absorption_at_589_nm_per_μm": 0, "efficiency_of_an_ideal_solar_cell_0.5_μm_thick_by_direct_absorption_percent": 0.0}, "structure": {"cell": {"a": 9.617, "b": 9.355, "c": 5.253, "beta": 113.98}, "sites": [["Be", "4e", 0, 0.2004, 0.25], ["Mn", "4e", 0, 0.8763, 0.25], ["Si", "8f", 0.1942, 0.4143, 0.6792], ["O", "8f", 0.0998, 0.2704, 0.5529], ["O", "8f", 0.1197, 0.0965, 0.1821], ["O", "8f", 0.1523, 0.4656, 0.9362]], "relaxed_in": "r²SCAN+U (U = 1.7 eV on Mn)", "starting_structure": "a calculated one from the Alexandria database"}, "ground_state": {"method": "r²SCAN+U", "program": "dft", "energy_above_hull_meV_per_atom": 18, "magnetic_order": "antiferromagnetic"}, "notes_on_the_results": {"notes": ["Every transition is moved up by 1.04 eV, which makes the least direct gap 5.08 eV, as in HSE06. That is also its band gap.", "The transition across r²SCAN+U's least direct gap is forbidden or nearly so: its Kane energy 2|p|²/m is under 0.01 eV. The first transition at that point whose mean Kane energy is 1 eV or more lies 2.18 eV higher.", "Direct absorption that is under 1 per μm, but can still matter in a thick piece, begins at the least direct gap of 5.08 eV.", "The polarisations' onsets lie close together: their spread, from where one reaches 1 per μm to where all do, is 0.06 eV."]}, "run_times": {"this_property": ["HSE06 single point with band energies (40 atoms, 12 k-points, bands at 6 k-points, spin-polarised): 85 s on 16 vCPUs (Intel Xeon).", "r²SCAN+U single point with independent-particle optics (40 atoms, 84 k-points, 244 bands, k·p interpolation between the k-points, spin-polarised): 4.2 min on 16 vCPUs (Intel Xeon).", "r²SCAN+U single point with independent-particle optics (40 atoms, 84 k-points, 1 k-point for the optics, 83 empty bands, spin-polarised): 83 s on 16 vCPUs (Intel Xeon).", "Together these used 1.9 vCPU-hours."]}}